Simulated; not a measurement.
{"step": "CH3CH(CH3)NCCHNC(CH)CH3* → CH3CH(CH3)NCCHNC(C)CH3* + H*", "face": "CoAl(110)", "about": "Part of a network of reactions for the thermal atomic layer deposition of CoAl on itself. The slab was cut from the crystal at rev-vdW-DF2's lattice (a = 2.839 Å), and is 6.2 Å thick, with its lowest 50% of atoms held and Al and Co outermost. It's the face that NiAl and RhAl have lowest in rev-vdW-DF2, and its surface energy is 5% above that of CoAl's own lowest, (210), at the middle of the film's range of chemical potentials. In rev-vdW-DF2's tests of this slab with Cl, CO and an adatom, a finer k-mesh than the energies' moved an energy of adsorption by up to 0.02 eV (0.8%), a wider cell (where the site was the same) by 0.006 eV (0.3%), and more held layers by 0.04 eV (1.9%), where the percentages are of those energies' mean size. The clean slab has no moment in rev-vdW-DF2, but r²SCAN+rVV10 has a magnetic state that is 41 meV an atom lower, which isn't used.", "method": "Plane-wave PAW DFT in our DFT code. rev-vdW-DF2 made the structures and vibrations, from starts that learned potentials proposed, and r²SCAN+rVV10, optB88-vdW and RPBE are single points on those structures. optB88-vdW is close kin to rev-vdW-DF2, so their agreement shows little, and RPBE has no dispersion, so it binds large fragments too weakly. A star marks what is adsorbed. Each fragment is alone in its cell on a clean face, where a film that grows is crowded and rough. Energies are electronic, with no zero-point energy unless they say so. The slab is Al56Co56, with its lowest 56 atoms held, in a cell of 1.60 nm² by 25 Å, with a dipole correction. Its k-mesh is 2×2 shifted for structures and 2×2 shifted for energies, which are extrapolated from a Gaussian smearing of 0.2 eV. Each energy had a search for lower electronic states. rev-vdW-DF2's also tested for a magnet, and the other methods have spin only where it found one. Wavenumbers are with the slab held still, so by the reduced mass the stretch of a bond to one of its atoms is too low, by up to about half where that atom is much the lighter. Reactants and products are each at their lowest found, and apart, from runs that aren't among those timed here. Atoms count as bonded within 1.22 times the sum of their covalent radii plus 0.1 Å, and hollows of different stacking aren't told apart.", "search": "The learned potential PET-MAD began 18 scans and 40 guesses with the bonds half made, and refined the lowest, which it also tried at 24 other places. Another learned potential climbed from 32 copies of the lowest tops. DFT tried 3 of the lowest paths, and a lower one may exist. Moves between sites and conformers are taken to be faster than the step. One calculator jumped between all these structures, which is the likely cause of any warning on its trajectory's energy.", "known_errors": ["Against 15 barriers of small molecules on Ru, Rh, Ir and NiAl, derived from measurements (three are those of functionals that match molecular beams, one of them RPBE), the mean absolute error was 0.41 eV (46% of the mean size) in rev-vdW-DF2, 0.50 (55%) in r²SCAN+rVV10, 0.35 (39%) in optB88-vdW and 0.16 (18%) in RPBE. On average rev-vdW-DF2 put the 7 from the gas 0.56 eV (77%) too low, the 5 splittings on the surface 0.29 eV (31%) too low and the 3 recombinations 0.28 eV (22%) too high. In rev-vdW-DF2, 29 differences between them of over 0.2 eV (0.87 on average) were 58% off, and 86% had the right sign. So rev-vdW-DF2 missed our pass mark (0.2 eV and 25%, with differences under 50% off and 85% right in sign). RPBE met it. Trends between faces are barely tested. No measured case had a halogen, a precursor or a large ligand, or was on Mo or a silicide.", "A random 162 steps were searched again on PET-MAD alone, about three times as hard and from another seed. In rev-vdW-DF2 its top was over 0.1 eV lower (about 14% of a typical barrier) in 24, and that much higher in 11. Only 10 of the lower ones were converged saddles that lead to the products, and those were at most 0.5 eV lower.", "As a test of the program alone, VASP made r²SCAN+rVV10 single points on the same structures for 1099 steps of smaller fragments without spin. Its barriers differed from our DFT code's by a mean 0.004 eV (0.6% of their mean size), and by at most 0.03."], "outcome": "The top is a saddle that was converged on DFT's forces, with a negative curvature along its mode. DFT relaxations from its two sides gave the structures before and after it. Those could stop at 0.05 eV/Å, so either may be a shelf and no true minimum.", "top_above_the_reactants_eV": {"rev-vdW-DF2": 0.73, "r²SCAN+rVV10": 0.77, "optB88-vdW": 0.76, "RPBE": 0.85, "range": "0.12 eV, 15% of their mean size (0.04 eV without RPBE)"}, "reaction_energy_eV": {"rev-vdW-DF2": -0.05, "r²SCAN+rVV10": -0.08, "optB88-vdW": 0.01, "RPBE": 0.0, "range": "0.09 eV, of values near zero (0.09 eV without RPBE)", "signs": "too near zero to tell"}, "rates": {"about": "By transition-state theory, at kT/h over the highest in free energy of the top and the two sides, with no tunnelling, diffusion or count of equivalent paths. Where two fragments meet, a constant is per site, and is to be multiplied by both coverages. The adsorbate's atoms vibrate harmonically on a rigid slab, with imaginary modes and those under 50 cm⁻¹ raised to that, which understates the entropy of what is loosely bound.", "°C": [200, 300, 400], "forward": {"rev-vdW-DF2_zero_point_change_to_the_top_eV": -0.15, "rev-vdW-DF2_prefactor_over_the_top_at_300_°C_per_s": "9.8e+12", "log10_rate_constant_per_s": {"rev-vdW-DF2": [6.8, 8.0, 8.8], "r²SCAN+rVV10": [6.4, 7.6, 8.5], "optB88-vdW": [6.5, 7.7, 8.5], "RPBE": [5.5, 6.8, 7.8], "range": [1.3, 1.2, 1.0], "range_without_RPBE": [0.4, 0.4, 0.3]}}, "backward": {"rev-vdW-DF2_zero_point_change_to_the_top_eV": -0.01, "rev-vdW-DF2_prefactor_over_the_top_at_300_°C_per_s": "4.7e+12", "log10_rate_constant_per_s": {"rev-vdW-DF2": [4.5, 6.0, 7.0], "r²SCAN+rVV10": [3.8, 5.4, 6.5], "optB88-vdW": [4.7, 6.2, 7.2], "RPBE": [3.7, 5.3, 6.4], "range": [1.0, 0.9, 0.8], "range_without_RPBE": [0.9, 0.8, 0.7]}}}, "in_rev-vdW-DF2": {"apart": {"CH3CH(CH3)NCCHNC(CH)CH3*": "C to 1 Al and 2 Co (×2); C to 1 Co; N to 1 Al; C to 1 Al; N to 1 Al and 1 Co", "CH3CH(CH3)NCCHNC(C)CH3*": "C to 1 Al and 2 Co (×2); C to 1 Co; N to 1 Al; C to 1 Al; N to 1 Al and 1 Co", "H*": "H to 2 Co"}, "along_the_path": {"before": {"eV_against_the_top_on_the_structures_mesh": -0.1, "parting_C1–H2_Å": 1.22, "bonded": "C to 1 Al and 2 Co; H to 1 Co; C to 1 Co; N to 1 Al; C to 1 Al; C to 1 Al and 1 Co; N to 1 Al and 1 Co"}, "top": {"eV_against_the_top_on_the_structures_mesh": 0.0, "parting_C1–H2_Å": 1.54, "bonded": "C to 1 Al and 2 Co; H to 1 Co; C to 1 Co; N to 1 Al; C to 1 Al; C to 1 Al and 1 Co; N to 1 Al and 1 Co"}, "after": {"eV_against_the_top_on_the_structures_mesh": -0.58, "parting_C1–H2_Å": 2.85, "bonded": "C to 1 Al and 2 Co (×2); H to 1 Al and 2 Co; C to 1 Co; N to 1 Al; C to 1 Al; N to 1 Al and 1 Co"}}, "at_the_top": {"bonds_to_the_slab_Å": {"C1–Co(s)": [1.9, 1.98], "C1–Al(s)": [2.01], "H2–Co(s)": [1.52], "C3–Co(s)": [2.09], "N8–Al(s)": [2.0], "C9–Al(s)": [2.46], "C11–Co(s)": [1.89], "C11–Al(s)": [2.31], "N12–Al(s)": [2.04], "N12–Co(s)": [2.07]}, "own_bonds_Å": {"C1–C3": 1.44, "C3–C4": 1.5, "C3–N8": 1.4, "N8–C9": 1.38, "C9–C11": 1.43, "C11–N12": 1.4, "N12–C13": 1.5, "C13–C15": 1.52, "C13–C19": 1.53}, "bader_charge_e": -2.57, "bader_charges_e": {"C1": -0.89, "C3": 0.3, "C4": 0.03, "N8": -1.34, "C9": 0.25, "C11": -0.05, "N12": -1.24, "C13": 0.32, "C15": 0.01, "C19": 0.01}, "work_function_eV": {"clean": 5.01, "with_it": 4.24}, "d_band_centre_of_the_bonded_atoms_when_clean_eV": -0.72, "largest_move_of_a_slab_atom_Å": 0.24, "wavenumbers_cm-1": "702i 61 101 105 133 148 179 209 220 232 247 259 288 315 357 375 395 421 432 454 474 530 547 573 620 690 695 799 875 903 909 924 986 1003 1077 1089 1114 1147 1151 1187 1252 1295 1304 1315 1343 1348 1358 1367 1420 1423 1424 1431 1438 1445 1881 2889 2915 2923 2925 2976 2989 2994 3005 3012 3028 3069", "structure_Å": "C1 0.00 0.00 1.19; H2 -1.53 -0.07 1.39; C3 0.42 1.16 1.92; C4 1.40 1.14 3.05; H5 2.12 1.97 2.99; H6 0.86 1.23 4.02; H7 1.95 0.20 3.05; N8 -0.31 2.32 1.63; C9 -0.01 3.58 2.11; H10 0.62 3.67 3.00; C11 -0.46 4.69 1.32; N12 -0.28 6.05 1.63; C13 0.13 6.44 3.01; H14 -0.38 5.72 3.68; C15 -0.39 7.84 3.34; H16 -1.48 7.91 3.20; H17 -0.16 8.08 4.39; H18 0.09 8.60 2.70; C19 1.64 6.34 3.26; H20 2.05 5.36 2.97; H21 1.85 6.50 4.32; H22 2.17 7.11 2.67; Al(s) 1.01 -1.40 0.16; Co(s) -1.36 -0.37 -0.09; Co(s) 0.90 1.18 -0.12; Al(s) -1.50 2.15 0.03; Al(s) 0.98 3.64 -0.15; Co(s) -1.43 4.56 -0.29; Al(s) -1.42 7.00 0.23; Co(s) 0.87 6.06 -0.09"}}, "notes": ["Whatever has over nine atoms other than H is in a wider cell than the rest. Each energy is taken against its own cell's clean slab."], "doubts": ["Some of these results are doubtful; see the notes after them."], "notes_on_the_results": {"doubts": ["CH3CH(CH3)NCCHNC(CH)CH3* had the program's warning on its electronic state: unconfirmed nonmagnetic state."]}, "run_times": ["a search for a fragment's poses with the learned potential PET-MAD (134 atoms): 888 s on 16 vCPUs (AMD EPYC).", "a search for a step's saddles with the learned potential PET-MAD (134 atoms): 1,673 s on 16 vCPUs (Intel Xeon).", "rev-vdW-DF2 search for a saddle and its ends in our DFT code, with the learned potential PET-MAD choosing the steps (134 atoms): 1,336 s on 16 vCPUs (AMD EPYC).", "rev-vdW-DF2 relaxation of a slab in our DFT code (112 atoms): 90 s on 16 vCPUs (AMD EPYC).", "rev-vdW-DF2 single point on a slab in our DFT code, with a search for lower electronic states, 3 runs (112 to 134 atoms): 39 to 1,144 s each on 16 vCPUs (AMD EPYC).", "r²SCAN+rVV10 single point on a slab in our DFT code, with a search for lower electronic states, 2 runs (112 to 134 atoms): 229 to 382 s each on 16 vCPUs (AMD EPYC, Intel Xeon).", "optB88-vdW single point on a slab in our DFT code, with a search for lower electronic states, 2 runs (112 to 134 atoms): 59 to 85 s each on 16 vCPUs (AMD EPYC, Intel Xeon).", "RPBE single point on a slab in our DFT code, with a search for lower electronic states, 2 runs (112 to 134 atoms): 37 to 71 s each on 16 vCPUs (AMD EPYC, Intel Xeon).", "searches for saddles and their ends with a learned potential, and not DFT (134 atoms): 26 s on one shared H100.", "rev-vdW-DF2 force constants of an adsorbate by finite differences in our DFT code, 4 runs (134 atoms): 715 to 1,407 s each on 16 vCPUs (AMD EPYC, Intel Xeon)."]}